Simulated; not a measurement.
{"formula": "Nb3WFe8", "space_group": "P3m1", "property": "electric field gradients and quadrupole couplings", "method": {"name": "r²SCAN", "program": "dft", "known_error": "In our tests on 74 crystals, none a known magnet or with a U, 83 quadrupole couplings lay typically 10% from the measured ones, but small ones can be far off, and in four salts with nearly degenerate d orbitals Fe's Mössbauer splittings were mostly 1.6 to 3 times too large."}, "notes": ["The gradients are for atoms at rest. Vzz is the tensor's principal value of largest size. A coupling is the size of eQVzz/h, for the isotope's tabulated quadrupole moment Q (Stone, IAEA, INDC(NDS)-0833, 2021). A site's number counts its element's sites in the structure's order.", "Spin–orbit coupling is left out, which can move the gradients at and beside W. In our tests it moved some heavy elements' by next to nothing, and Bi's in Bi₂Se₃ by over half.", "We haven't compared a gradient at W with measurement, so the known error doesn't cover it.", "The gradients are those of the magnetic state, whose order, uneven filling of the orbitals or slight distortion can give a site a gradient or an asymmetry that the structure's symmetry forbids. Where it makes a site's atoms differ, the largest is given. An NQR line leaves out the hyperfine field of that order, which would split it.", "The remaining notes are on the crystal's structure and ground state.", "r²SCAN puts the magnetic metals Cr, Fe and Co too low in energy beside many of their compounds, so one that has been made can seem unstable, most of all where that element is among its competing phases.", "r²SCAN can give a metal moments that are too large, or that the real one lacks, and can choose the wrong order."], "caution": "Some of these results are doubtful; see the notes after them.", "structure": {"cell": {"a": 4.865, "c": 7.917}, "sites": [["Nb", "1a", 0, 0, 0], ["Nb", "1a", 0, 0, 0.3888], ["Nb", "1b", "1/3", "2/3", 0.5142], ["W", "1b", "1/3", "2/3", 0.8894], ["Fe", "1c", "2/3", "1/3", 0.4465], ["Fe", "1c", "2/3", "1/3", 0.947], ["Fe", "3d", 0.4973, 0.5027, 0.1967], ["Fe", "3d", 0.8355, 0.1645, 0.6979]], "relaxed_in": "r²SCAN", "starting_structure": "a calculated one from the Alexandria database"}, "values": {"sites": {"Nb1": {"Vzz_1e21_V_per_m2": 2.59, "asymmetry": 0.0, "Vzz_axis": "along c (towards a neighbouring Nb)", "isotope": "93Nb", "quadrupole_coupling_size_MHz": 20.0, "highest_NQR_line_MHz": 3.34}, "Nb2": {"Vzz_1e21_V_per_m2": -0.05, "asymmetry": 0.0, "Vzz_axis": "along c (towards a neighbouring Nb)", "isotope": "93Nb", "quadrupole_coupling_size_MHz": 0.382, "highest_NQR_line_MHz": 0.064}, "Nb3": {"Vzz_1e21_V_per_m2": -3.2, "asymmetry": 0.0, "Vzz_axis": "along c (towards a neighbouring W)", "isotope": "93Nb", "quadrupole_coupling_size_MHz": 24.7, "highest_NQR_line_MHz": 4.12}, "W": {"Vzz_1e21_V_per_m2": -2.97, "asymmetry": 0.0}, "Fe1": {"Vzz_1e21_V_per_m2": -5.58, "asymmetry": 0.0}, "Fe2": {"Vzz_1e21_V_per_m2": -4.89, "asymmetry": 0.0}, "Fe3": {"Vzz_1e21_V_per_m2": -4.26, "asymmetry": 0.47}, "Fe4": {"Vzz_1e21_V_per_m2": -3.59, "asymmetry": 0.21}}}, "ground_state": {"method": "r²SCAN", "program": "dft", "energy_above_hull_meV_per_atom": 44, "magnetic_order": "ferromagnetic"}, "notes_on_the_results": {"notes": ["At Nb2, a coarser mesh of k-points changes the gradient by 30%.", "By Löwdin's projections, Nb1's d orbitals hold 4.44 electrons, and dxy + dx²−y² − (dxz + dyz)/2 − dz² is +0.05, with z along the axis of Vzz; Nb2's d orbitals hold 4.42 electrons, and dxy + dx²−y² − (dxz + dyz)/2 − dz² is +0.03, with z along the axis of Vzz; Nb3's d orbitals hold 4.43 electrons, and dxy + dx²−y² − (dxz + dyz)/2 − dz² is −0.05, with z along the axis of Vzz. These counts move charge from anions to cations, so they compare only between sites with like neighbours, and to about 0.03 electron. A positive imbalance makes Vzz more positive, but uneven p orbitals, which aren't counted, often outweigh it.", "At W, Fe1, Fe2, Fe3 and Fe4, a coarser mesh of k-points may change the gradient by up to a quarter, or by 0.04 × 10²¹ V/m² where it is small."]}, "run_times": {"this_property": ["r²SCAN single point with electric field gradients, 2 runs (12 atoms, spin-polarised): 68 s (700 k-points) and 1.9 min (1,352 k-points) on 16 vCPUs (AMD EPYC).", "r²SCAN single point (12 atoms, 800 k-points, spin-polarised): 82 s on 16 vCPUs (AMD EPYC).", "Together these used 71 vCPU-minutes."]}}